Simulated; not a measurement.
{"step": "Rh(CH2CHCHCH2)(Cp)* + O* → Rh(CH2CHCHCH2)* + cyclo[CH(O)CHCHCHCH]*", "abbreviations": {"Cp": "cyclopentadienyl, C5H5"}, "face": "Rh(111)", "about": "Part of a network of reactions for the thermal atomic layer deposition of Rh on itself. The slab was cut from the crystal at rev-vdW-DF2's lattice (a = 3.811 Å), and is 6.6 Å thick, with its lowest 50% of atoms held. In rev-vdW-DF2's tests of this slab with Cl, CO and an adatom, a finer k-mesh than the energies' moved an energy of adsorption by up to 0.01 eV (0.6%), a wider cell (where the site was the same) by 0.04 eV (2.1%), and more held layers by 0.06 eV (3.0%), where the percentages are of those energies' mean size. The clean slab has no moment in rev-vdW-DF2, but r²SCAN+rVV10 has a magnetic state that is 3 meV an atom lower, which isn't used.", "method": "Plane-wave PAW DFT in our DFT code. rev-vdW-DF2 made the structures and vibrations, from starts that learned potentials proposed, and r²SCAN+rVV10, optB88-vdW and RPBE are single points on those structures. optB88-vdW is close kin to rev-vdW-DF2, so their agreement shows little, and RPBE has no dispersion, so it binds large fragments too weakly. A star marks what is adsorbed. Each fragment is alone in its cell on a clean face, where a film that grows is crowded and rough. Energies are electronic, with no zero-point energy unless they say so. The slab is Rh100, with its lowest 50 atoms held, in a cell of 1.57 nm² by 25 Å, with a dipole correction. Its k-mesh is 2×2 shifted for structures and 3×3 for energies, which are extrapolated from a Gaussian smearing of 0.2 eV. Each energy had a search for lower electronic states. rev-vdW-DF2's also tested for a magnet, and the other methods have spin only where it found one. Wavenumbers are with the slab held still, so by the reduced mass the stretch of a bond to one of its atoms is too low, by up to about half where that atom is much the lighter. Reactants and products are each at their lowest found, and apart, from runs that aren't among those timed here. For a metal complex that any cycle doses, a whole silane, H2, O2, O3 and N2O, that is only among the forms in which it lands from the gas. Atoms count as bonded within 1.22 times the sum of their covalent radii plus 0.1 Å, and hollows of different stacking aren't told apart.", "search": "The learned potential PET-MAD began 64 scans, and refined the lowest. Another learned potential climbed from 32 copies of the lowest tops. DFT tried 2 of the lowest paths, and a lower one may exist. Moves between sites and conformers are taken to be faster than the step. One calculator jumped between all these structures, which is the likely cause of any warning on its trajectory's energy.", "known_errors": ["Against 15 barriers of small molecules on Ru, Rh, Ir and NiAl, derived from measurements (three are those of functionals that match molecular beams, one of them RPBE), the mean absolute error was 0.41 eV (46% of the mean size) in rev-vdW-DF2, 0.50 (55%) in r²SCAN+rVV10, 0.35 (39%) in optB88-vdW and 0.16 (18%) in RPBE. On average rev-vdW-DF2 put the 7 from the gas 0.56 eV (77%) too low, the 5 splittings on the surface 0.29 eV (31%) too low and the 3 recombinations 0.28 eV (22%) too high. In rev-vdW-DF2, 29 differences between them of over 0.2 eV (0.87 on average) were 58% off, and 86% had the right sign. So rev-vdW-DF2 missed our pass mark (0.2 eV and 25%, with differences under 50% off and 85% right in sign). RPBE met it. Trends between faces are barely tested. No measured case had a halogen, a precursor or a large ligand, or was on Mo or a silicide.", "In all 26 whole reactions that were checked against tabulated enthalpies (of metal halides, carbonyls and RuO₄), all four methods put the way from the gaseous precursor to the film too far uphill, by a mean 1.6 to 1.9 eV a molecule (47% to 57% of the mean size). Their spread doesn't show this error, and how it's shared among the steps is unknown.", "A random 162 steps were searched again on PET-MAD alone, about three times as hard and from another seed. In rev-vdW-DF2 its top was over 0.1 eV lower (about 14% of a typical barrier) in 24, and that much higher in 11. Only 10 of the lower ones were converged saddles that lead to the products, and those were at most 0.5 eV lower.", "As a test of the program alone, VASP made r²SCAN+rVV10 single points on the same structures for 1099 steps of smaller fragments without spin. Its barriers differed from our DFT code's by a mean 0.004 eV (0.6% of their mean size), and by at most 0.03."], "outcome": "On the lowest proposed path DFT couldn't converge this step's saddle, so the barrier is only an estimate, which may be too high or too low. The top is no stationary point: DFT relaxed it with its reacting coordinates held where PET-MAD's path was highest, and with springs on any other bond within the adsorbate that was about to part. ", "reaction_energy_eV": {"rev-vdW-DF2": 0.4, "r²SCAN+rVV10": 0.41, "optB88-vdW": 0.38, "RPBE": 0.45, "range": "0.07 eV, 17% of their mean size (0.03 eV without RPBE)", "signs": "agree"}, "in_rev-vdW-DF2": {"apart": {"Rh(CH2CHCHCH2)(Cp)*": "Rh to 3 Rh; C to 1 Rh (×5)", "O*": "O to 3 Rh", "Rh(CH2CHCHCH2)*": "Rh to 3 Rh; C to 1 Rh (×2)", "cyclo[CH(O)CHCHCHCH]*": "O to 1 Rh; C to 1 Rh (×4)"}, "at_the_top": {"bonds_to_the_slab_Å": {"Rh1–Rh(s)": [2.57, 2.65, 2.72], "C12–Rh(s)": [2.18], "C14–Rh(s)": [2.1], "C16–Rh(s)": [2.14], "C18–Rh(s)": [2.23], "O22–Rh(s)": [2.0, 2.11, 2.12]}, "own_bonds_Å": {"Rh1–C2": 2.21, "Rh1–C5": 2.16, "C2–C5": 1.41, "Rh1–C7": 2.15, "C5–C7": 1.43, "Rh1–C9": 2.18, "C7–C9": 1.42, "Rh1–C14": 2.33, "C12–C14": 1.5, "Rh1–H15": 1.82, "C14–H15": 1.17, "C14–C16": 1.49, "C16–C18": 1.44, "C12–C20": 1.47, "C18–C20": 1.46}, "bader_charge_e": -0.51, "bader_charges_e": {"Rh1": 0.31, "C2": -0.1, "C5": -0.06, "C7": -0.07, "C9": -0.09, "C12": -0.08, "C14": -0.15, "C16": -0.09, "C18": -0.08, "C20": 0.13, "O22": -0.79}, "work_function_eV": {"clean": 5.42, "with_it": 4.32}, "d_band_centre_of_the_bonded_atoms_when_clean_eV": -1.77, "largest_move_of_a_slab_atom_Å": 0.25, "structure_Å": "Rh1 0.00 0.00 2.14; C2 0.71 1.38 3.72; H3 1.55 2.04 3.50; H4 0.82 0.75 4.60; C5 -0.57 1.76 3.25; H6 -0.71 2.71 2.72; C7 -1.65 0.82 3.26; H8 -2.58 1.08 2.74; C9 -1.41 -0.50 3.72; H10 -2.16 -1.26 3.51; H11 -0.81 -0.68 4.61; C12 3.23 -0.99 2.26; H13 3.42 -0.01 2.72; C14 1.82 -1.46 2.09; H15 1.14 -1.13 2.99; C16 1.90 -2.95 2.11; H17 1.04 -3.56 2.41; C18 3.27 -3.34 2.35; H19 3.56 -4.32 2.74; C20 4.05 -2.14 2.63; H21 4.78 -2.13 3.44; O22 5.45 -1.98 1.38; Rh(s) 1.35 -1.02 0.10; Rh(s) 0.01 1.37 -0.03; Rh(s) -1.36 -1.05 0.04; Rh(s) 4.01 -0.95 0.23; Rh(s) 2.72 -3.43 0.20; Rh(s) 5.45 -3.43 0.00; Rh(s) 6.79 -1.02 0.05"}}, "notes": ["Whatever has over nine atoms other than H is in a wider cell than the rest. Each energy is taken against its own cell's clean slab."], "notes_on_the_results": {"doubts": ["Rh(CH2CHCHCH2)(Cp)* has a ring that lies on the slab, and holds its Rh by only one carbon, so it's well on the way to splitting."]}, "run_times": ["a search for a fragment's poses with the learned potential PET-MAD (121 atoms): 1,165 s on 16 vCPUs (AMD EPYC).", "a search for a step's saddles with the learned potential PET-MAD (122 atoms): 5,863 s on 16 vCPUs (AMD EPYC).", "rev-vdW-DF2 search for a saddle and its ends in our DFT code, with the learned potential PET-MAD choosing the steps, 2 runs (122 atoms): 1,382 to 11,420 s each on 16 vCPUs (AMD EPYC, Intel Xeon).", "rev-vdW-DF2 relaxation of a slab in our DFT code (100 atoms): 59 s on 16 vCPUs (AMD EPYC).", "rev-vdW-DF2 single point on a slab in our DFT code, with a search for lower electronic states, 3 runs (100 to 122 atoms): 37 to 2,124 s each on 16 vCPUs (AMD EPYC).", "r²SCAN+rVV10 single point on a slab in our DFT code, with a search for lower electronic states, 2 runs (100 to 122 atoms): 352 to 506 s each on 16 vCPUs (AMD EPYC, Intel Xeon).", "optB88-vdW single point on a slab in our DFT code, with a search for lower electronic states, 2 runs (100 to 122 atoms): 75 to 246 s each on 16 vCPUs (AMD EPYC, Intel Xeon).", "RPBE single point on a slab in our DFT code, with a search for lower electronic states, 2 runs (100 to 122 atoms): 57 to 206 s each on 16 vCPUs (AMD EPYC, Intel Xeon).", "searches for saddles and their ends with a learned potential, and not DFT (122 atoms): 21 s on one shared H100.", "rev-vdW-DF2 force constants of an adsorbate by finite differences in our DFT code, 4 runs (122 atoms): 1,379 to 2,963 s each on 16 vCPUs (AMD EPYC, Intel Xeon)."]}